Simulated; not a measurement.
{"material": "amorphous Al₂Ca₂O₅ on Si", "family": "amorphous insulators on silicon, germanium and other cubic channels", "design": {"channel": "Si", "host": "Al", "guest": "Ca", "share": 0.5, "nitrogen": 0}, "what": "one periodic stack of amorphous Al₂Ca₂O₅ and Si(001), with two interfaces", "formula": "Al28Ca28O86Si88", "method": "A stack is periodic, with two abrupt interfaces on Si(001), and has no native oxide, interlayer, hydrogen or fixed charge. The insulator has just enough extra anions to take the electrons of the faces' cut bonds. The insulator was melted and quenched between the faces by the learned potential PET-MAD, with every mass set to 25 u, under restraints that keep the channel whole, its back bonds free of anions, the anions apart and the film unpolarised. Then r²SCAN relaxed it for up to about eight steps at one k-point, with the channel's inner planes held, and lined up the two sides by the potentials at their atoms. The insulator's edges are medians over 6 cells of the glass alone, which PET-MAD quenched and r²SCAN relaxed. They are from PBE0 with 1/ε∞ of exact exchange, in one snapshot of PET-MAD's zero-point and 300 K vibrations. The channel's edges are HSE06's at r²SCAN's lattice, with the valence edge raised as spin–orbit coupling raises r²SCAN's. The code is our DFT code, but for the channel's lattice and spin–orbit shift and the glass's ε∞, which are VASP's.", "check_against_measurements": {"summary": "This method failed its check, against internal photoemission from one group on 12 channels and photoemission from seven groups on silicon. Between channels, a change in the insulator's conduction edge over the channel's valence edge was 0.68 eV off (root mean square), where 0.5 was allowed and predicting no change gives 0.70. A change of insulator was 0.69 eV off for electrons, against 0.64, and 0.87 for holes, against 0.92. Without silica, both were about twice as far off as predicting no change. Against internal photoemission, the conduction edges of insulators other than silica lay 0.5 eV too low on silicon, on average, and 0.5 eV too high on germanium. Barriers for holes were 0.7 eV too high on average, and Al₂O₃'s and HfO₂'s on silicon 0.9 to 2.3 eV too high. Nine of the alloy channels weren't compared, SiGe among them. The channel's gap, which the barrier for electrons subtracts, is unchecked, as are the density, the permittivity and the bonds.", "properties": {}}, "caveats": ["The potential feels no long-range field, and it sets where the ions near the interface end up, and so the interface's dipole. Melting eight pairs again in r²SCAN moved their mean barriers by up to 0.7 eV, and the standard errors leave that out.", "A stack has a gap if r²SCAN gives it over 0.3 eV at its one k-point. The others are averaged in, and the mean is unsound if they are the majority.", "By our own rule, a cell is partly crystallised if its cations' strongest Bragg peak is over half a perfect crystal's. Glassy ones have 0.15 to 0.4 of it, and some lie between.", "The hybrid's gaps of these glasses can miss those of real films by about 2 eV either way. Silica's is 9.9 eV against a measured 8.9 (Afanas'ev and Stesmans, 2000)."], "against_photoemission": "This very pair wasn't compared. In the check's Al₂O₃ on Si, the insulator's conduction edge over the channel's valence edge is 1.37 eV below the median of 4 series of measurements (whose values span 0.6 eV), and the barrier for holes is 1.87 eV above the median of 6 series of measurements (whose values span 1.0 eV). In the check's Al₂Hf₂O₇ on Si, the insulator's conduction edge over the channel's valence edge is 0.76 eV below one group's measured value, and the barrier for holes is 1.77 eV above one group's measured value. In the check's AlLaO₃ on Si, the insulator's conduction edge over the channel's valence edge is within 0.1 eV of one group's measured value, and the barrier for holes is 0.36 eV above what follows from that group's gap of the insulator. This design may miss by another amount.", "this_stack": {"electron_barrier_ev": 2.016, "hole_barrier_ev": 3.218, "r2scan_gap_at_one_k_point_ev": 1.117}, "mean_of_all_stacks": {"electron_barrier_ev": 1.663, "hole_barrier_ev": 3.57, "percent_with_a_gap": 100.0}, "partly_crystallised": false, "strongest_bragg_peak_of_the_cations": 0.159, "mean_atom_of_the_channel_faces": {"bonds_to_insulator_anions": 2.0, "bonds_to_insulator_cations": 0.0, "bonds_along_the_face": 0.0, "share_with_under_four_bonds": 0.0}, "largest_force_left_ev_angstrom": 0.122, "quench_ps": 13.8, "structure_from_learned_potential": {"lattice_angstrom": [[10.88, 0.0, 0.0], [0.0, 10.88, 0.0], [0.0, 0.0, 32.193]], "sites_fractional": [["Si", 0.0081, 0.01, 0.4246], ["Si", 0.221, 0.2129, 0.4242], ["Si", 0.9827, 0.4625, 0.4246], ["Si", 0.2761, 0.7595, 0.4192], ["Si", 0.4745, 0.9727, 0.4218], ["Si", 0.7708, 0.2587, 0.4261], ["Si", 0.5171, 0.5101, 0.4233], ["Si", 0.732, 0.7149, 0.4257], ["Si", 0.1235, 0.3629, 0.3811], ["Si", 0.3707, 0.1184, 0.3807], ["Si", 0.1226, 0.8698, 0.3819], ["Si", 0.3805, 0.6174, 0.3785], ["Si", 0.6279, 0.3675, 0.3826], ["Si", 0.8738, 0.1211, 0.381], ["Si", 0.6278, 0.8666, 0.3827], ["Si", 0.8763, 0.6123, 0.3831], ["Si", 0.9973, 0.2453, 0.3376], ["Si", 0.2451, 0.9956, 0.338], ["Si", 0.9965, 0.7451, 0.3399], ["Si", 0.247, 0.4947, 0.3389], ["Si", 0.4981, 0.2477, 0.3395], ["Si", 0.7474, 0.9968, 0.3393], ["Si", 0.5014, 0.7487, 0.3376], ["Si", 0.7479, 0.4962, 0.3388], ["Si", 0.125, 0.125, 0.2957], ["Si", 0.375, 0.375, 0.2957], ["Si", 0.125, 0.625, 0.2957], ["Si", 0.375, 0.875, 0.2957], ["Si", 0.625, 0.125, 0.2957], ["Si", 0.875, 0.375, 0.2957], ["Si", 0.625, 0.625, 0.2957], ["Si", 0.875, 0.875, 0.2957], ["Si", 0.0, 0.0, 0.2535], ["Si", 0.25, 0.25, 0.2535], ["Si", 0.0, 0.5, 0.2535], ["Si", 0.25, 0.75, 0.2535], ["Si", 0.5, 0.0, 0.2535], ["Si", 0.75, 0.25, 0.2535], ["Si", 0.5, 0.5, 0.2535], ["Si", 0.75, 0.75, 0.2535], ["Si", 0.125, 0.375, 0.2112], ["Si", 0.375, 0.125, 0.2112], ["Si", 0.125, 0.875, 0.2112], ["Si", 0.375, 0.625, 0.2112], ["Si", 0.625, 0.375, 0.2112], ["Si", 0.875, 0.125, 0.2112], ["Si", 0.625, 0.875, 0.2112], ["Si", 0.875, 0.625, 0.2112], ["Si", 0.0, 0.25, 0.169], ["Si", 0.25, 0.0, 0.169], ["Si", 0.0, 0.75, 0.169], ["Si", 0.25, 0.5, 0.169], ["Si", 0.5, 0.25, 0.169], ["Si", 0.75, 0.0, 0.169], ["Si", 0.5, 0.75, 0.169], ["Si", 0.75, 0.5, 0.169], ["Si", 0.125, 0.125, 0.1267], ["Si", 0.375, 0.375, 0.1267], ["Si", 0.125, 0.625, 0.1267], ["Si", 0.375, 0.875, 0.1267], ["Si", 0.625, 0.125, 0.1267], ["Si", 0.875, 0.375, 0.1267], ["Si", 0.625, 0.625, 0.1267], ["Si", 0.875, 0.875, 0.1267], ["Si", 0.0024, 0.0017, 0.086], ["Si", 0.2518, 0.2474, 0.0848], ["Si", 0.9976, 0.5053, 0.0854], ["Si", 0.2531, 0.7488, 0.0832], ["Si", 0.5002, 0.0038, 0.0828], ["Si", 0.7421, 0.2551, 0.0853], ["Si", 0.4971, 0.5084, 0.0821], ["Si", 0.7475, 0.7491, 0.0827], ["Si", 0.127, 0.3795, 0.0465], ["Si", 0.3791, 0.1333, 0.039], ["Si", 0.1329, 0.8839, 0.0438], ["Si", 0.3735, 0.6314, 0.0354], ["Si", 0.6276, 0.3861, 0.0409], ["Si", 0.871, 0.1275, 0.0473], ["Si", 0.6244, 0.8789, 0.0394], ["Si", 0.8763, 0.6255, 0.04], ["Si", 0.9773, 0.2725, 0.0098], ["Si", 0.2641, 0.9939, 0.9976], ["Si", 0.9967, 0.7705, 0.004], ["Si", 0.2595, 0.4748, 0.9982], ["Si", 0.4872, 0.2839, 0.9982], ["Si", 0.7866, 0.98, 0.0035], ["Si", 0.479, 0.7863, 0.9934], ["Si", 0.7713, 0.4841, 0.9952], ["Ca", 0.018, 0.4038, 0.9284], ["O", 0.2083, 0.7429, 0.7985], ["O", 0.1919, 0.4867, 0.9542], ["O", 0.5758, 0.6148, 0.5871], ["Ca", 0.7213, 0.9658, 0.4793], ["Ca", 0.5912, 0.8221, 0.6046], ["O", 0.1278, 0.7795, 0.8769], ["O", 0.1649, 0.167, 0.7973], ["Al", 0.9576, 0.901, 0.6223], ["O", 0.0405, 0.942, 0.8102], ["Al", 0.4209, 0.7203, 0.6844], ["O", 0.9833, 0.1012, 0.7392], ["Al", 0.9513, 0.6603, 0.6794], ["O", 0.2012, 0.9731, 0.7365], ["O", 0.1827, 0.948, 0.6203], ["O", 0.5706, 0.0022, 0.8125], ["O", 0.0561, 0.5841, 0.7132], ["O", 0.8838, 0.8113, 0.9076], ["O", 0.2373, 0.8831, 0.5369], ["O", 0.7103, 0.1944, 0.4663], ["Al", 0.9957, 0.424, 0.6294], ["Ca", 0.6651, 0.3653, 0.899], ["Al", 0.477, 0.4286, 0.8057], ["Al", 0.6783, 0.0766, 0.8434], ["Ca", 0.9485, 0.1629, 0.5818], ["O", 0.3164, 0.1217, 0.6616], ["O", 0.0414, 0.2183, 0.969], ["O", 0.5172, 0.0278, 0.4665], ["O", 0.8791, 0.4231, 0.7445], ["O", 0.3805, 0.8796, 0.6838], ["O", 0.5478, 0.2457, 0.9544], ["O", 0.723, 0.9664, 0.8803], ["O", 0.5191, 0.463, 0.8599], ["O", 0.6799, 0.1417, 0.6356], ["O", 0.7203, 0.9444, 0.6954], ["Ca", 0.5007, 0.2389, 0.478], ["O", 0.2162, 0.0394, 0.9522], ["O", 0.3389, 0.6357, 0.721], ["Al", 0.8865, 0.5332, 0.8509], ["O", 0.3286, 0.6055, 0.8855], ["Ca", 0.4319, 0.9567, 0.5309], ["O", 0.907, 0.5524, 0.6416], ["O", 0.963, 0.5908, 0.8051], ["O", 0.7896, 0.8828, 0.6152], ["O", 0.5804, 0.7106, 0.6925], ["O", 0.5042, 0.2724, 0.6811], ["Al", 0.0164, 0.7231, 0.9103], ["O", 0.376, 0.381, 0.9838], ["O", 0.1963, 0.3675, 0.539], ["Ca", 0.745, 0.4928, 0.6025], ["Ca", 0.0996, 0.1191, 0.6829], ["Ca", 0.229, 0.4851, 0.69], ["O", 0.4269, 0.8325, 0.7672], ["O", 0.4455, 0.9734, 0.6031], ["O", 0.0355, 0.6769, 0.544], ["O", 0.0164, 0.7755, 0.648], ["O", 0.7845, 0.5757, 0.541], ["Ca", 0.6787, 0.5287, 0.7196], ["O", 0.275, 0.2522, 0.4699], ["O", 0.9474, 0.9565, 0.4663], ["Ca", 0.5753, 0.0602, 0.9266], ["O", 0.8236, 0.6954, 0.7112], ["Al", 0.7684, 0.013, 0.6495], ["O", 0.1345, 0.435, 0.7819], ["O", 0.8732, 0.3643, 0.4395], ["O", 0.6238, 0.8541, 0.5354], ["Ca", 0.3198, 0.8103, 0.9071], ["O", 0.4226, 0.0915, 0.7437], ["Ca", 0.164, 0.5841, 0.8385], ["Al", 0.1076, 0.1358, 0.9282], ["Al", 0.3829, 0.1987, 0.7054], ["O", 0.992, 0.934, 0.5692], ["O", 0.3747, 0.8661, 0.4343], ["Al", 0.5559, 0.8467, 0.8026], ["O", 0.5933, 0.1856, 0.8711], ["O", 0.0627, 0.7233, 0.9623], ["O", 0.8594, 0.3752, 0.8581], ["Al", 0.2492, 0.221, 0.5252], ["Ca", 0.1706, 0.7123, 0.5953], ["O", 0.2641, 0.2963, 0.723], ["Ca", 0.8498, 0.7674, 0.5489], ["Ca", 0.763, 0.3221, 0.7927], ["O", 0.4609, 0.4554, 0.4664], ["O", 0.7622, 0.0271, 0.9562], ["O", 0.5289, 0.7557, 0.8483], ["O", 0.2305, 0.6953, 0.4609], ["Ca", 0.8639, 0.7755, 0.8122], ["O", 0.1164, 0.1112, 0.4364], ["O", 0.7585, 0.2144, 0.7193], ["Ca", 0.2574, 0.5099, 0.4885], ["Al", 0.2534, 0.4395, 0.5823], ["Al", 0.3577, 0.9485, 0.7339], ["O", 0.6911, 0.8186, 0.7714], ["O", 0.9984, 0.3123, 0.6699], ["Ca", 0.3273, 0.3987, 0.9078], ["Al", 0.4557, 0.614, 0.8532], ["Al", 0.1701, 0.8665, 0.8326], ["O", 0.6187, 0.616, 0.4386], ["O", 0.3957, 0.4071, 0.6069], ["Al", 0.0969, 0.0402, 0.7702], ["O", 0.3671, 0.8892, 0.9825], ["O", 0.7729, 0.7637, 0.4707], ["Al", 0.6581, 0.2467, 0.6774], ["Al", 0.8551, 0.969, 0.9123], ["O", 0.765, 0.6323, 0.8509], ["O", 0.7259, 0.5211, 0.9493], ["O", 0.1407, 0.1312, 0.5517], ["Ca", 0.795, 0.0416, 0.7527], ["O", 0.5993, 0.4215, 0.7726], ["Ca", 0.3883, 0.1071, 0.8184], ["O", 0.3614, 0.3188, 0.8077], ["O", 0.7376, 0.3878, 0.6692], ["Al", 0.1504, 0.9781, 0.5674], ["O", 0.8916, 0.8759, 0.9942], ["O", 0.1475, 0.475, 0.6212], ["O", 0.4013, 0.1791, 0.5384], ["O", 0.3681, 0.6647, 0.637], ["O", 0.5258, 0.7686, 0.9463], ["O", 0.8039, 0.132, 0.8159], ["Al", 0.7002, 0.7975, 0.7157], ["Al", 0.0086, 0.5127, 0.7594], ["O", 0.3123, 0.5791, 0.5598], ["Ca", 0.6902, 0.7244, 0.9046], ["O", 0.9232, 0.3609, 0.5855], ["Al", 0.3305, 0.9716, 0.6408], ["Al", 0.3352, 0.6949, 0.7708], ["O", 0.8819, 0.3765, 0.9877], ["Al", 0.8668, 0.3272, 0.7009], ["Ca", 0.964, 0.4907, 0.5292], ["Ca", 0.9975, 0.1814, 0.8437], ["Ca", 0.0912, 0.8048, 0.4949], ["Ca", 0.4611, 0.1954, 0.6104], ["Al", 0.2266, 0.3049, 0.7767], ["O", 0.9984, 0.5723, 0.8895], ["O", 0.0532, 0.5024, 0.4659], ["O", 0.2965, 0.9475, 0.8521], ["O", 0.1501, 0.2614, 0.8959], ["O", 0.9829, 0.0627, 0.903], ["O", 0.401, 0.5779, 0.802], ["Al", 0.4305, 0.5681, 0.5988], ["O", 0.9305, 0.0502, 0.6441], ["Ca", 0.6166, 0.647, 0.5147]]}, "structure_after_r2scan": {"lattice_angstrom": [[10.88, 0.0, 0.0], [0.0, 10.88, 0.0], [0.0, 0.0, 32.193]], "sites_fractional": [["Si", 0.0105, 0.0163, 0.4238], ["Si", 0.2214, 0.2188, 0.4226], ["Si", 0.9835, 0.4695, 0.4232], ["Si", 0.2798, 0.7653, 0.4187], ["Si", 0.4761, 0.98, 0.4203], ["Si", 0.7732, 0.2657, 0.426], ["Si", 0.5194, 0.5173, 0.4223], ["Si", 0.7329, 0.724, 0.4241], ["Si", 0.1237, 0.3676, 0.3803], ["Si", 0.3707, 0.1231, 0.3796], ["Si", 0.1236, 0.8731, 0.3821], ["Si", 0.3809, 0.6216, 0.3779], ["Si", 0.6289, 0.3716, 0.3825], ["Si", 0.8749, 0.1261, 0.3809], ["Si", 0.6285, 0.8727, 0.3816], ["Si", 0.8766, 0.6182, 0.3826], ["Si", 0.9988, 0.2475, 0.3371], ["Si", 0.2458, 0.9971, 0.3377], ["Si", 0.9987, 0.7478, 0.3394], ["Si", 0.2485, 0.497, 0.3384], ["Si", 0.5001, 0.2505, 0.3391], ["Si", 0.7501, 0.0003, 0.3387], ["Si", 0.5032, 0.751, 0.3372], ["Si", 0.7498, 0.4989, 0.3385], ["Si", 0.125, 0.125, 0.2957], ["Si", 0.375, 0.375, 0.2957], ["Si", 0.125, 0.625, 0.2957], ["Si", 0.375, 0.875, 0.2957], ["Si", 0.625, 0.125, 0.2957], ["Si", 0.875, 0.375, 0.2957], ["Si", 0.625, 0.625, 0.2957], ["Si", 0.875, 0.875, 0.2957], ["Si", 0.0, 0.0, 0.2535], ["Si", 0.25, 0.25, 0.2535], ["Si", 0.0, 0.5, 0.2535], ["Si", 0.25, 0.75, 0.2535], ["Si", 0.5, 0.0, 0.2535], ["Si", 0.75, 0.25, 0.2535], ["Si", 0.5, 0.5, 0.2535], ["Si", 0.75, 0.75, 0.2535], ["Si", 0.125, 0.375, 0.2112], ["Si", 0.375, 0.125, 0.2112], ["Si", 0.125, 0.875, 0.2112], ["Si", 0.375, 0.625, 0.2112], ["Si", 0.625, 0.375, 0.2112], ["Si", 0.875, 0.125, 0.2112], ["Si", 0.625, 0.875, 0.2112], ["Si", 0.875, 0.625, 0.2112], ["Si", 0.0, 0.25, 0.169], ["Si", 0.25, 0.0, 0.169], ["Si", 0.0, 0.75, 0.169], ["Si", 0.25, 0.5, 0.169], ["Si", 0.5, 0.25, 0.169], ["Si", 0.75, 0.0, 0.169], ["Si", 0.5, 0.75, 0.169], ["Si", 0.75, 0.5, 0.169], ["Si", 0.125, 0.125, 0.1267], ["Si", 0.375, 0.375, 0.1267], ["Si", 0.125, 0.625, 0.1267], ["Si", 0.375, 0.875, 0.1267], ["Si", 0.625, 0.125, 0.1267], ["Si", 0.875, 0.375, 0.1267], ["Si", 0.625, 0.625, 0.1267], ["Si", 0.875, 0.875, 0.1267], ["Si", 0.0013, 0.001, 0.0855], ["Si", 0.2528, 0.2465, 0.0849], ["Si", 0.9995, 0.5033, 0.0855], ["Si", 0.2514, 0.7491, 0.0835], ["Si", 0.4995, 0.0035, 0.0826], ["Si", 0.7449, 0.2505, 0.0852], ["Si", 0.4978, 0.5058, 0.0826], ["Si", 0.748, 0.7487, 0.0829], ["Si", 0.1275, 0.3766, 0.0464], ["Si", 0.3772, 0.1314, 0.0383], ["Si", 0.1298, 0.8816, 0.043], ["Si", 0.3704, 0.628, 0.0368], ["Si", 0.6257, 0.3779, 0.042], ["Si", 0.8696, 0.1218, 0.045], ["Si", 0.6214, 0.8756, 0.0395], ["Si", 0.8768, 0.6226, 0.0407], ["Si", 0.9819, 0.2667, 0.0093], ["Si", 0.2636, 0.9895, 0.9974], ["Si", 0.993, 0.7685, 0.0031], ["Si", 0.2589, 0.474, 0.9982], ["Si", 0.4849, 0.2817, 0.9973], ["Si", 0.78, 0.9743, 0.0012], ["Si", 0.4744, 0.7792, 0.9949], ["Si", 0.7741, 0.4723, 0.9992], ["Ca", 0.0248, 0.3997, 0.9267], ["O", 0.1974, 0.7608, 0.7965], ["O", 0.1946, 0.4907, 0.9535], ["O", 0.5692, 0.6253, 0.5841], ["Ca", 0.7212, 0.9773, 0.478], ["Ca", 0.5811, 0.8322, 0.6013], ["O", 0.1196, 0.7933, 0.8751], ["O", 0.158, 0.1905, 0.7933], ["Al", 0.9451, 0.9135, 0.618], ["O", 0.0452, 0.9766, 0.8105], ["Al", 0.4073, 0.7355, 0.6815], ["O", 0.98, 0.1181, 0.7346], ["Al", 0.9374, 0.6736, 0.6753], ["O", 0.1922, 0.9899, 0.7327], ["O", 0.1753, 0.9626, 0.6168], ["O", 0.5576, 0.022, 0.8109], ["O", 0.0383, 0.605, 0.712], ["O", 0.8726, 0.8079, 0.9024], ["O", 0.2308, 0.8906, 0.5342], ["O", 0.7137, 0.2039, 0.4671], ["Al", 0.9884, 0.4337, 0.6257], ["Ca", 0.6695, 0.3897, 0.8932], ["Al", 0.4678, 0.4473, 0.8034], ["Al", 0.6773, 0.0929, 0.8379], ["Ca", 0.9409, 0.1712, 0.5747], ["O", 0.3082, 0.1377, 0.6584], ["O", 0.0478, 0.2171, 0.9681], ["O", 0.519, 0.0394, 0.4643], ["O", 0.8689, 0.4368, 0.7414], ["O", 0.3711, 0.8956, 0.6803], ["O", 0.5414, 0.2463, 0.9526], ["O", 0.7297, 0.98, 0.8727], ["O", 0.506, 0.4782, 0.8578], ["O", 0.6677, 0.1558, 0.632], ["O", 0.7101, 0.9565, 0.6909], ["Ca", 0.5017, 0.25, 0.4768], ["O", 0.2143, 0.0296, 0.9513], ["O", 0.322, 0.6547, 0.7182], ["Al", 0.8854, 0.5291, 0.8526], ["O", 0.3284, 0.6314, 0.8827], ["Ca", 0.4253, 0.9672, 0.5277], ["O", 0.9006, 0.563, 0.6373], ["O", 0.9294, 0.6035, 0.8055], ["O", 0.7782, 0.8968, 0.6107], ["O", 0.5653, 0.7233, 0.6906], ["O", 0.4966, 0.2886, 0.6786], ["Al", 0.0121, 0.7278, 0.9075], ["O", 0.3762, 0.3827, 0.9841], ["O", 0.1913, 0.3768, 0.537], ["Ca", 0.7373, 0.5019, 0.5994], ["Ca", 0.0902, 0.1295, 0.6779], ["Ca", 0.2075, 0.503, 0.6896], ["O", 0.4136, 0.8516, 0.7637], ["O", 0.4379, 0.987, 0.5997], ["O", 0.0269, 0.6866, 0.5416], ["O", 0.0038, 0.7884, 0.6438], ["O", 0.7765, 0.5833, 0.5376], ["Ca", 0.6667, 0.5398, 0.7158], ["O", 0.2755, 0.2657, 0.4676], ["O", 0.9476, 0.9636, 0.4654], ["Ca", 0.5779, 0.0759, 0.9199], ["O", 0.8052, 0.7049, 0.7046], ["Al", 0.757, 0.027, 0.6451], ["O", 0.1224, 0.4612, 0.7789], ["O", 0.8757, 0.3711, 0.4395], ["O", 0.6158, 0.862, 0.5322], ["Ca", 0.3029, 0.8273, 0.9084], ["O", 0.4117, 0.1092, 0.7405], ["Ca", 0.1603, 0.6023, 0.8363], ["Al", 0.1095, 0.1324, 0.9269], ["Al", 0.3727, 0.2177, 0.7024], ["O", 0.984, 0.9462, 0.5654], ["O", 0.378, 0.8726, 0.4338], ["Al", 0.5439, 0.8696, 0.7969], ["O", 0.6041, 0.2065, 0.8673], ["O", 0.0548, 0.727, 0.9597], ["O", 0.8709, 0.3697, 0.8567], ["Al", 0.2461, 0.2319, 0.5226], ["Ca", 0.1625, 0.7242, 0.5922], ["O", 0.2568, 0.3181, 0.7204], ["Ca", 0.8414, 0.7762, 0.5444], ["Ca", 0.7587, 0.3329, 0.7894], ["O", 0.4662, 0.4671, 0.4665], ["O", 0.7532, 0.0155, 0.9529], ["O", 0.5498, 0.7645, 0.8395], ["O", 0.2371, 0.7011, 0.4608], ["Ca", 0.7778, 0.769, 0.8296], ["O", 0.1189, 0.1166, 0.4365], ["O", 0.7522, 0.2246, 0.7158], ["Ca", 0.2585, 0.5143, 0.4864], ["Al", 0.2469, 0.451, 0.5801], ["Al", 0.3477, 0.9667, 0.7297], ["O", 0.6797, 0.8366, 0.7673], ["O", 0.9917, 0.3263, 0.6673], ["Ca", 0.3331, 0.417, 0.9058], ["Al", 0.4569, 0.6354, 0.8505], ["Al", 0.1626, 0.8841, 0.8313], ["O", 0.6204, 0.6246, 0.4365], ["O", 0.3905, 0.4188, 0.6037], ["Al", 0.0928, 0.0616, 0.7668], ["O", 0.3664, 0.8841, 0.9827], ["O", 0.7732, 0.7742, 0.4691], ["Al", 0.6498, 0.2588, 0.6747], ["Al", 0.8504, 0.9689, 0.9085], ["O", 0.7467, 0.5947, 0.8672], ["O", 0.7232, 0.5089, 0.9539], ["O", 0.1348, 0.1404, 0.5471], ["Ca", 0.7988, 0.0474, 0.7479], ["O", 0.5938, 0.4386, 0.7716], ["Ca", 0.3722, 0.1248, 0.8152], ["O", 0.3502, 0.3399, 0.8049], ["O", 0.7304, 0.3991, 0.6661], ["Al", 0.1431, 0.9881, 0.5636], ["O", 0.8816, 0.8663, 0.9915], ["O", 0.1405, 0.4867, 0.6188], ["O", 0.3976, 0.1895, 0.5358], ["O", 0.3606, 0.6802, 0.6333], ["O", 0.5234, 0.7503, 0.9488], ["O", 0.8007, 0.1433, 0.809], ["Al", 0.6876, 0.8105, 0.7118], ["Al", 0.9889, 0.5361, 0.7586], ["O", 0.3047, 0.5903, 0.5572], ["Ca", 0.7062, 0.694, 0.9257], ["O", 0.917, 0.369, 0.5819], ["Al", 0.3227, 0.9875, 0.6372], ["Al", 0.3232, 0.7131, 0.7682], ["O", 0.8873, 0.3723, 0.9883], ["Al", 0.8595, 0.3394, 0.698], ["Ca", 0.9575, 0.5006, 0.526], ["Ca", 0.9937, 0.179, 0.8423], ["Ca", 0.0889, 0.8072, 0.4915], ["Ca", 0.456, 0.2093, 0.6076], ["Al", 0.2156, 0.3297, 0.7738], ["O", 0.003, 0.5747, 0.888], ["O", 0.0542, 0.5151, 0.4639], ["O", 0.2934, 0.9589, 0.8513], ["O", 0.154, 0.2579, 0.8951], ["O", 0.9806, 0.0612, 0.9033], ["O", 0.3943, 0.5985, 0.7996], ["Al", 0.4234, 0.5801, 0.5962], ["O", 0.919, 0.0639, 0.6391], ["Ca", 0.6067, 0.6543, 0.512]]}, "definitions": "The barrier for holes is the channel's valence edge less the insulator's, and that for electrons is the insulator's conduction edge less the channel's. By our own rule, the glass's valence edge passes over one filled level for every 20 anions, which in oxides usually puts it 0.2 to 0.7 eV under the highest, and with nitrogen can put it further. Its conduction edge passes over up to as many empty levels that are spread over fewer than ten atoms.", "run_times": ["r²SCAN and HSE06 on the channel's crystal in our DFT code (8 atoms): 26 s on 16 vCPUs (Intel Xeon).", "melt, quench and vibrations of the glass with PET-MAD, 6 runs (117 atoms): 2,950 to 3,845 s each on 4 vCPUs (AMD EPYC).", "r²SCAN relaxation of the glass in our DFT code, 6 runs (117 atoms): 93 to 807 s each on 16 vCPUs (AMD EPYC, Intel Xeon).", "levels of the glass in our DFT code, once with HSE06 and twice with dielectric-dependent PBE0, 6 runs (117 atoms): 237 to 385 s each on 16 vCPUs (AMD EPYC, Intel Xeon).", "melt and quench of the insulator on the channel with PET-MAD, 10 runs (230 atoms): 615 to 1,868 s each on 16 vCPUs (AMD EPYC, Intel Xeon).", "r²SCAN relaxation of the stack in our DFT code, 10 runs (230 atoms): 117 to 334 s each on 16 vCPUs (AMD EPYC, Intel Xeon)."]}